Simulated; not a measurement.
{"formula": "Mg2ZnSe2S", "space_group": "Cmc2_1", "property": "dielectric response", "method": {"name": "r²SCAN perturbation theory, at 0 K", "program": "dft", "known_error": "In our tests against measurements, in r²SCAN, electronic permittivities of main-group and closed-shell compounds were typically 4% too high (65 crystals), and static ones under 20 were 4% off (85, mostly measured at room temperature)."}, "notes": ["The indices and the reflectance, at normal incidence, hold well below the gap and above the vibrations, and the polarisability is by Clausius and Mossotti's relation. A single permittivity is a mean over directions, and the single index and the reflectance follow from the mean electronic permittivity. The principal indices are listed lowest first, and the birefringence is their spread.", "Tensors have x along a and y in the plane of a and b, and a Born tensor is that of the atom at its site's listed position, with a row for each direction of the field.", "The listed frequencies are harmonic, at Γ and transverse, with each degenerate set given once. Stability away from Γ wasn't calculated.", "The static permittivity is for a cell that keeps its shape, so it leaves out any part from a piezoelectric strain.", "The remaining notes are on the crystal's structure and ground state.", "The gap in r²SCAN is typically 20 to 30% too narrow, by our tests."], "caution": "Some of these results are doubtful; see the notes after them.", "values": {"static_permittivity": 7.44, "electronic_permittivity": 4.62, "ionic_permittivity": 2.81, "refractive_index": 2.15, "principal_refractive_indices": [2.138, 2.149, 2.164], "birefringence": 0.026, "reflectance_below_the_gap": 0.133, "electronic_polarisability_Å3_per_formula_unit": 18.7, "static_permittivity_tensor": [[7.35, 0, 0], [0, 7.18, 0], [0, 0, 7.79]], "electronic_permittivity_tensor": [[4.62, 0, 0], [0, 4.57, 0], [0, 0, 4.68]], "born_charges_e": [{"site": "Mg", "mean": 1.94, "tensor": [[1.89, 0.13, 0.08], [-0.08, 1.92, -0.05], [-0.07, 0.05, 2.0]]}, {"site": "Zn", "mean": 1.99, "tensor": [[2.03, 0, 0], [0, 1.93, -0.11], [0, 0.09, 2.03]]}, {"site": "Se", "mean": -1.91, "tensor": [[-1.96, 0.05, -0.09], [0.08, -1.85, 0.06], [-0.03, 0.02, -1.91]]}, {"site": "S", "mean": -2.05, "tensor": [[-1.89, 0, 0], [0, -2.05, 0.15], [0, 0.04, -2.21]]}], "infrared_active_frequencies_cm-1": [64, 99, 101, 102, 110, 120, 121, 164, 182, 186, 196, 196, 225, 257, 264, 264, 275, 277, 279, 283, 290, 294, 327, 329, 336], "permittivity_that_each_adds": [0.0, 0.02, 0.0, 0.03, 0.0, 0.0, 0.08, 0.02, 0.0, 0.09, 0.06, 0.25, 0.01, 0.0, 0.65, 0.01, 0.01, 0.28, 0.52, 0.0, 0.25, 0.07, 0.15, 0.04, 0.28], "other_optical_frequencies_cm-1": [63, 98, 111, 174, 197, 264, 278, 334], "highest_polar_longitudinal_frequency_cm-1": 377}, "structure": {"cell": {"a": 12.335, "b": 7.063, "c": 6.575}, "sites": [["Mg", "8b", 0.1598, 0.1744, 0], ["Zn", "4a", 0, 0.3483, 0.4813], ["Se", "8b", 0.1596, 0.1752, 0.6086], ["S", "4a", 0, 0.3472, 0.1233]], "relaxed_in": "r²SCAN", "starting_structure": "a calculated one from the Alexandria database"}, "ground_state": {"method": "r²SCAN", "program": "dft", "energy_above_hull_meV_per_atom": 30, "magnetic_order": "none"}, "notes_on_the_results": {"notes": ["The k-mesh may be coarse for the vibrations. It wasn't refined further, since a small error in their forces would change the static permittivity by under 4%.", "Of the 2.81 that the ions add to the mean permittivity, 0.65 comes from the vibration at 264 cm⁻¹ (kinetic energy 76% Mg and 23% Se), 0.52 from that at 279 cm⁻¹ (78% Mg and 19% Se) and 0.28 from that at 336 cm⁻¹ (51% Mg and 48% S). The lowest vibration that adds 0.1 or more is at 196 cm⁻¹ (52% Se and 44% Zn), and adds 0.25. The polar vibrations' mean frequency, weighted by what each adds and taken over inverse squares, is 248 cm⁻¹. That leaves out those under 121 cm⁻¹, which together add only 0.05.", "The lowest optical vibration's kinetic energy is 55% Se, 26% Zn and 14% Mg, and the highest one's 51% Mg and 48% S."]}, "run_times": {"this_property": ["r²SCAN DFPT Γ-point phonons, permittivity and Born charges with their ground state (12 atoms, 36 k-points, further k-points of its own for the field's response): 40 s on 16 vCPUs (AMD EPYC)."]}}